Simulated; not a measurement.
{"formula": "CrVSe3", "space_group": "R-3", "property": "band gap", "method": {"name": "HSE06, without phonons or spin–orbit coupling", "program": "dft", "known_error": "In our tests on 44 magnetic insulators of 3d metals, HSE06 missed the measured gap, mostly an edge of absorption, by 0.7 eV on average, and was usually too wide."}, "notes": ["The least direct gap is taken within one spin.", "HSE06 can open a false gap in a magnetic chalcogenide, pnictide or intermetallic compound of V, Cr, Fe, Co or Ni that is really a metal, or make a real gap far too wide: in one of our tests three times the measured one.", "Coordinates of k are in the reciprocal axes of the conventional cell.", "The remaining notes are on the crystal's structure and ground state.", "r²SCAN can give a metal moments that are too large, or that the real one lacks, and can choose the wrong order."], "caution": "The crystal's structure or ground state is in some doubt; see the notes after the results.", "values": {"band_gap_eV": 0.51, "gap_type": "indirect", "valence_top_at": "Γ", "conduction_bottom_at": "zone-boundary point k = (0, 0, 1.5)", "least_direct_gap_eV": 0.56, "least_direct_gap_at": "Γ"}, "structure": {"cell": {"a": 6.421, "c": 16.946}, "sites": [["Cr", "6c", 0, 0, 0.1578], ["V", "6c", 0, 0, 0.3391], ["Se", "18f", 0.0001, 0.3165, 0.2494]], "relaxed_in": "r²SCAN", "starting_structure": "a calculated one from the Alexandria database"}, "ground_state": {"method": "r²SCAN", "program": "dft", "energy_above_hull_meV_per_atom": 53, "band_gap_eV": 0.0, "magnetic_order": "ferromagnetic"}, "notes_on_the_results": {"notes": ["Both edges belong to the majority spin.", "The structure was relaxed as a metal's, since r²SCAN leaves it no gap.", "The remaining notes are on the crystal's structure and ground state.", "The search of magnetic orders also led to another form, with space group P-1 and 20.09 Å³ per atom, which is 3 meV per atom lower.", "Another structure of this formula, one from Alexandria in space group P2_1/m, lies 36 meV per atom below the crystal.", "The V ions lie on a symmetry axis and, by a rough count from the net moment, may have their d level partly filled, and no run started from a Jahn–Teller distortion that alternates from ion to ion. So r²SCAN could have missed a gap that needs such a distortion, or an order of the orbitals or charges.", "The ground state's bands, in r²SCAN, touch or overlap only slightly, and that functional can close a real gap."]}, "run_times": {"this_property": ["HSE06 single point with band energies, 4 runs (10 atoms, 98 k-points, spin-polarised): from 54 s (bands at 1 k-point) to 1.7 min (bands at 5 k-points) on 16 vCPUs (AMD EPYC), summing to 5.7 min.", "PBEsol+U single point, 6 runs (10 atoms, 16 k-points, spin-polarised): 7 to 12 s each on 4 vCPUs (AMD EPYC), summing to 61 s.", "PBEsol+U search for the lowest filling of the orbitals (10 atoms, 16 k-points, spin-polarised, light settings): 3.6 min on 4 vCPUs (AMD EPYC).", "Together these used 1.8 vCPU-hours."]}}